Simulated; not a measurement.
{"formula": "ZnInGaTe2Se2", "space_group": "C2", "property": "refractive index and optical absorption", "method": {"name": "r²SCAN+rVV10 by independent particles, moved to HSE06's gap, without excitons, local fields, phonons or spin–orbit coupling", "program": "dft", "known_error": "In our tests on 54 crystals with direct gaps over 1.2 eV, it missed the refractive index measured below the gap by 3% on average, while Abbe numbers were about a quarter too high, and absorption near the edge was often only half the measured."}, "notes": ["If p, d or f levels of Te form a band edge, spin–orbit coupling mixes them, which can shrink the spread between polarisations.", "The onsets share the error of HSE06's gap. In our tests on 150 semiconductors to which it gave 1 to 4 eV, HSE06 missed the measured gap by 0.3 eV on average, and was up to about 1 eV too narrow in ionic ones.", "The remaining notes are on the crystal's structure and ground state.", "The gap in r²SCAN+rVV10 is typically 20 to 30% too narrow, by our tests.", "With spin–orbit coupling a gap in r²SCAN+rVV10 is usually too narrow, so it needn't be nearer the real one than the gap without."], "caution": "Some of these results are doubtful; see the notes after them.", "structure": {"cell": {"a": 8.259, "b": 11.351, "c": 5.954, "beta": 133.82}, "sites": [["Zn", "2a", 0, 0, 0], ["In", "2a", 0, 0.503, 0], ["Ga", "2b", 0, 0.7655, 0.5], ["Te", "4c", 0.2184, 0.1463, 0.4764], ["Se", "4c", 0.2372, 0.8701, 0.9943]], "relaxed_in": "r²SCAN+rVV10", "starting_structure": "a calculated one from the Open Quantum Materials Database"}, "values": {"refractive_index_at_long_wavelengths": 2.78, "electronic_permittivity": 7.7, "refractive_index_at_589_nm": 3.19, "refractive_index_at_589_nm_by_polarisation": {"at 22° from a": 3.16, "along b": 3.16, "at 65° from c": 3.25}, "birefringence_at_long_wavelengths": 0.066, "birefringence_at_589_nm": 0.088, "abbe_number": null, "onset_of_direct_absorption_at_1_per_μm_eV": 2.01, "onset_above_band_gap_eV": 0.26, "onset_of_direct_absorption_at_10_per_μm_eV": 2.75, "direct_absorption_at_589_nm_per_μm": 1.7, "efficiency_of_an_ideal_solar_cell_0.5_μm_thick_by_direct_absorption_percent": 21.4}, "ground_state": {"method": "r²SCAN+rVV10", "program": "dft", "energy_above_hull_meV_per_atom": 28, "magnetic_order": "none"}, "notes_on_the_results": {"notes": ["Every transition is moved up by 0.41 eV, which makes the least direct gap 1.76 eV, as in HSE06. That is also its band gap, to within 0.02 eV.", "The transition across r²SCAN+rVV10's least direct gap, at Γ, is allowed: its Kane energy 2|p|²/m is 2.16 eV, as a mean over polarisations.", "Some polarisation reaches 1 per μm at 1.81 eV, and at 2.15 eV all of them do, a spread of 0.34 eV. The first polarisation lies at 11° from a and the last along b, 90° apart.", "Up to 9 eV, the mean ε₂, smoothed, has peaks of 7.5 at 3.4 eV and 13 at 5.2 eV.", "Light of 589 nm lies above the direct gap, so the index there is the real part of a complex one, which we haven't tested and which can change fast with the wavelength. The mean index rises by 0.3169 from 656 to 486 nm, for an Abbe number of 6.9, which doesn't count, since the crystal absorbs at or near those wavelengths.", "Sunlight (AM1.5G) offers 21.1 mA/cm² above the band gap of 1.75 eV, of which a film 500 nm thick on a mirror, with no reflection at its front, absorbs 16.1. With only the radiative loss of a perfect absorber with that gap, a film's efficiency would be 21.4%.", "Spin–orbit coupling, which is left out, narrows the least direct gap by 0.17 eV, and may move the onsets by as much. The absorption at 589 nm could then be much stronger."]}, "run_times": {"this_property": ["HSE06 single point with band energies (7 atoms, 75 k-points, bands at 4 k-points): 34 s on 16 vCPUs (AMD EPYC).", "r²SCAN+rVV10 single point with independent-particle optics, 2 runs (7 atoms, 90 k-points): 47 s (1 k-point for the optics, 12 empty bands) and 7.8 min (37 empty bands) on 4 vCPUs (AMD EPYC).", "Together these used 43 vCPU-minutes."]}}